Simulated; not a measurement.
{"formula": "C18H12Lu2O14", "space_group": "P-1", "property": "point defect", "of": {"defect": "O vacancy", "site": ["O", "2i", 0.3583, 0.5502, 0.3346]}, "method": {"name": "r²SCAN+rVV10 supercell at one k-point, searched from several starting structures in PBEsol, corrected for its size, and set against HSE06's band edges", "program": "VASP 6.6.1, with our DFT code for the band edges and the permittivity, and pydefect 0.10.1 for the correction", "known_error": "Seven anion vacancies' levels were 0.6 eV from measured ones on average; formation energies were 0.5 eV off for Schottky and Frenkel pairs, nearly all in halides, and a like calculation of neutral oxygen vacancies was 0.8 eV off."}, "notes": ["The remaining notes are on the crystal's structure and ground state.", "The gap in r²SCAN+rVV10 is typically 20 to 30% too narrow, by our tests."], "caution": "Some of these results are doubtful; see the notes after them.", "values": {"host_band_gap_eV": 4.33, "stable_charges": [2, 0], "transition_levels": [{"charges": "+2/0", "above_valence_band_eV": 1.69, "below_conduction_band_eV": 2.63}], "formation_energy_with_fermi_level_at_valence_band_top_eV": {"+2": -1.56, "0": 1.83, "-1": 6.33}, "formation_energy_with_fermi_level_in_mid_gap_eV": 1.83, "growth_for_these_energies": {"chemical_potentials_from_elements_at_0_K_eV": {"O": -2.08}, "in_equilibrium_with": ["the phases into which the crystal would decompose, in its place", "elemental C", "solid CO₂ from the Materials Project", "solid H₂O from the Materials Project"]}}, "structure": {"cell": {"a": 6.957, "b": 7.426, "c": 10.077, "alpha": 74.88, "beta": 71.67, "gamma": 87.99}, "sites": [["Lu", "2i", 0.1886, 0.2836, 0.4863], ["H", "2i", 0.228, 0.4101, 0.1489], ["H", "2i", 0.182, 0.8046, 0.0889], ["H", "2i", 0.3398, 0.3887, 0.8959], ["H", "2i", 0.276, 0.6606, 0.332], ["H", "2i", 0.4314, 0.8085, 0.8497], ["H", "2i", 0.4937, 0.5859, 0.333], ["C", "2i", 0.0639, 0.4905, 0.8565], ["C", "2i", 0.126, 0.4659, 0.7077], ["C", "2i", 0.1281, 0.4477, 0.0839], ["C", "2i", 0.1913, 0.4373, 0.9415], ["C", "2i", 0.212, 0.9886, 0.2794], ["C", "2i", 0.3222, 0.8888, 0.0496], ["C", "2i", 0.3602, 0.997, 0.1339], ["C", "2i", 0.4176, 0.9285, 0.5575], ["C", "2i", 0.4613, 0.8909, 0.9161], ["O", "2i", 0.0317, 0.5374, 0.6193], ["O", "2i", 0.1117, 0.8344, 0.3485], ["O", "2i", 0.198, 0.1291, 0.3273], ["O", "2i", 0.2471, 0.9887, 0.6062], ["O", "2i", 0.2672, 0.357, 0.6723], ["O", "2i", 0.3583, 0.5502, 0.3346], ["O", "2i", 0.4707, 0.7638, 0.5921]], "relaxed_in": "r²SCAN+rVV10", "starting_structure": "a measured one from the Crystallography Open Database"}, "ground_state": {"method": "r²SCAN+rVV10", "program": "our DFT code", "energy_above_hull_meV_per_atom": 130, "magnetic_order": "none"}, "notes_on_the_results": {"notes": ["Charges from +2 to −2 were calculated, in a supercell of 92 atoms whose images lie 10.0 Å apart. There, at one mean-value k-point, away from Γ, VASP relaxed 17 defect structures with PBEsol, and then, with r²SCAN+rVV10, the best at each charge that the defect held. A relaxation stops, often at its first step in the second functional, once it is predicted to gain under 4 meV more in the first or 8 meV in the second, and that gain is counted. One that runs out of steps may have up to 50 meV left. The size correction (after Kumagai and Oba) uses a static permittivity of 4.1 to 5.9 by axis. Of three sites it is on the one that is lowest at a charge of 0, by 1.32 and 1.35 eV in PBEsol. Its other charges were started only there, and on another site its levels may differ. Of the seven sites that O has, only three were calculated.", "Aligned by the mean electrostatic potential, HSE06's valence-band top lies 0.66 eV below r²SCAN+rVV10's, and its conduction-band bottom 0.38 eV above r²SCAN+rVV10's, whose gap is 3.29 eV with the supercell's settings. Unless it is said below, a deep level stays put while those edges move, so its depth changes by that edge's shift.", "The level (+2/0) takes more than one electron at once (negative U), and there the charge +1 lies 0.97 eV higher. No negative state was found to be stable in the gap (though the crossing (0/−1) lies only 0.18 eV inside the conduction band).", "At a charge of 0, its 2 nearest H (at first 0.98 Å away) move about 0.55 Å inwards, and two H have formed a bond of 0.74 Å. At a charge of +2, one H atom nearby moves 1.6 Å away from the site, and then has 1 O at 0.97 Å, while one other H atom moves 1.0 Å away from the site, and 4 atoms have between them formed 2 H–O bonds of 0.97 to 1.01 Å.", "By these energies the crystal can't form from H₂ and O₂ at 1000 K and 1 bar (−0.71 eV for H and −1.10 eV for O), so, of the growths that its competing phases allow, the one that needs the least of those gases is taken, whether or not it is the best. These energies put the crystal 130 meV per atom above its competing phases of other formulas, so it is taken as level with them, which narrows the chemical potentials' range or fixes them.", "These numbers aren't settled, and are only for information. With the Fermi level at the valence-band top, the formation energy came out at 1.11 eV at a charge of +1.", "With the Fermi level less than 0.78 eV above the valence-band top its energy is below zero, so it would form until it had pushed the Fermi level back. No growth is in equilibrium with so unstable a crystal. Its own atoms' chemical potentials are on average 0.13 eV higher than those that are used, and one element's may be many times that, which would shift the formation energies, but not the levels.", "At a charge of −1, where it isn't stable, the last carriers may be the band's own, which only so small a cell holds near the defect. Only the nearest neighbours are listed, so longer bonds may be left out. HSE06 often makes so wide a gap too narrow, by a few tenths of an eV or, in the widest, by over 2 eV, so levels may lie further from one edge or both than is given, and one just inside the true gap may be missed. The edges' error also passes into the formation energies of charged states, and of those with a shallow or localised carrier."]}, "run_times": {"this_property": ["Our DFT code, r²SCAN single point, 2 runs (46 atoms): 8 s (24 k-points) and 24 s (100 k-points) on 16 vCPUs (AMD EPYC).", "Our DFT code, r²SCAN single point with band energies, 3 runs (46 atoms, 24 k-points): from 16 s (bands at 15 k-points) to 28 s (bands at 108 k-points) on 16 vCPUs, summing to 61 s.", "Our DFT code, HSE06 single point with band energies (46 atoms, 12 k-points, bands at 3 k-points): 2.6 min on 16 vCPUs (AMD EPYC).", "Our DFT code, r²SCAN single point with band energies (46 atoms, 48 k-points, bands at 4 k-points): 8 s on 16 vCPUs (AMD EPYC).", "Our DFT code, r²SCAN DFPT Γ-point phonons, permittivity and Born charges with their ground state (46 atoms, 24 k-points, further k-points of its own for the field's response): 4.3 min on 16 vCPUs (Intel Xeon).", "pydefect, finite-size charge corrections, 14 runs: 2 to 3 s each on 4 vCPUs (Intel Xeon), summing to 30 s.", "Its runs, timed or not, include those on the perfect crystal, and any on an element, but not those behind its hull of competing phases."]}}